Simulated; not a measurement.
{"formula": "NaClO3", "space_group": "P2_13", "property": "relaxed structure and ground state", "method": {"name": "BEEF-vdW", "program": "VASP 6.6.1", "in_general": "The crystal is relaxed with density functional theory in VASP, a plane-wave PAW code, using BEEF-vdW, a nonlocal van der Waals functional that was trained on molecules, solids and surfaces, with spin. DFT starts from a learned potential's guess (PET-MAD or PET-OMat) where that lies near the starting structure, and from the starting structure too where the guess goes far. A few collinear magnetic orders are tried wherever a moment survives, and the relaxation keeps the starting symmetry unless such an order lowers it. All this is at 0 K, for perfectly ordered crystals, without zero-point energy, spin–orbit coupling or a Hubbard U. VASP gives the energies, forces and stresses, and our own optimiser moves the atoms and the cell, with the stress corrected for the finite cutoff."}, "values": {"volume_Å3_per_atom": 15.19, "density_g_per_cm3": 2.33, "formation_energy_eV_per_atom": -0.67, "band_gap_eV": 5.74, "least_direct_gap_eV": 5.74, "magnetic_order": "none"}, "structure": {"cell": {"a": 6.722}, "sites": [["Na", "4a", 0.0649, 0.0649, 0.0649], ["Cl", "4a", 0.4204, 0.4204, 0.4204], ["O", "12b", 0.0005, 0.1924, 0.4027]], "relaxed_in": "BEEF-vdW", "starting_structure": "a measured one from the Crystallography Open Database", "before_relaxation": {"space_group": "P2_13", "cell": {"a": 6.57}, "sites": [["Na", "4a", 0.064, 0.064, 0.064], ["Cl", "4a", 0.417, 0.417, 0.417], ["O", "12b", 0, 0.197, 0.408]]}}, "measured": ["Measured at an unlisted temperature: a = 6.570 Å (Zeitschrift für Kristallographie 71, 517, 1929; COD 1010216). Cells that old were often given in kX units, and so may be 0.2% too short. The relaxed volume is 7.1% larger. In the measured cell, the relaxed fractional coordinates put every atom within 0.05 Å of its measured place."], "notes_on_the_results": {"notes": ["Relaxed NaClO₃: space group P2_13, 20 atoms in the primitive cell, 15.19 Å³ per atom, 2.33 g/cm³", "Neighbours: Na has 6 O (3 at 2.46 and 3 at 2.55 Å) [NaO₆ octahedron, angles 84 to 103°]. Cl has 3 O at 1.51 Å. O has 1 Cl at 1.51 Å and 2 Na at 2.46 and 2.55 Å.", "Formation energy: −0.670 eV per atom, from bcc Na (space group Im-3m), Cl₂ molecules and O₂ molecules.", "Magnetism: no moments survive from a start with parallel spins.", "Band gap (BEEF-vdW): 5.74 eV, direct, at a point near k = (0.35, 0, 0). The valence bands are as high at X, to within 0.01 eV. Here k is in the reciprocal axes of the conventional cell."]}, "run_times": {"this_calculation": ["VASP, BEEF-vdW single point, 2 runs (20 atoms): 41 s (3×3×3 k-mesh, spin-polarised, light settings) and 57 s (5×5×5 k-mesh) on 32 vCPUs (AMD EPYC).", "The learned potential PET-OMat, finite-difference Hessian to precondition DFT's relaxation (20 atoms): 10 s on 4 vCPUs (Intel Xeon).", "VASP, BEEF-vdW relaxation (20 atoms, 3×3×3 k-mesh, 4 steps): 1.7 min on 32 vCPUs (AMD EPYC).", "VASP, BEEF-vdW single point with band energies (20 atoms, 32 k-points, bands at 44 k-points): 1.7 min on 32 vCPUs (AMD EPYC).", "Together these used 2.7 vCPU-hours."]}}